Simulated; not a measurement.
{"formula": "TbCuB5O10", "space_group": "Ibam", "property": "electric field gradients and quadrupole couplings", "method": {"name": "r²SCAN+U (U = 3 eV on Cu)", "program": "our DFT code", "known_error": "In our tests on 74 crystals, none a known magnet or with a U, 83 quadrupole couplings lay typically 10% from the measured ones, but small ones can be far off, and in four salts with nearly degenerate d orbitals Fe's Mössbauer splittings were mostly 1.6 to 3 times too large."}, "notes": ["The gradients are for atoms at rest. Vzz is the tensor's principal value of largest size. A coupling is the size of eQVzz/h, for the isotope's tabulated quadrupole moment Q (Stone, IAEA, INDC(NDS)-0833, 2021). A site's number counts its element's sites in the structure's order.", "The gradients are those of the magnetic state, whose order, uneven filling of the orbitals or slight distortion can give a site a gradient or an asymmetry that the structure's symmetry forbids. Where it makes a site's atoms differ, the largest is given. An NQR line leaves out the hyperfine field of that order, which would split it.", "Any hyperfine field from the 4f moments of Tb is left out.", "The remaining notes are on the crystal's structure and ground state.", "A measured crystal that otherwise matches it is reported with a distortion to a lower symmetry, which the calculated one lacks.", "Tb is calculated as trivalent, with its 4f electrons held in the core, so their moment and levels are left out. Its PAW file is pslibrary's, regenerated with an added f projector that was set by agreement with VASP.", "Tb's filled 4f level can really lie above the anions' bands, and narrow the gap greatly.", "In our tests on ten oxides and oxychlorides of divalent Cu, the gap in r²SCAN with a U missed measured ones by 0.4 eV on average, and was from 1.0 too narrow to 0.4 too wide.", "r²SCAN+U can choose the wrong magnetic order, or give one to a crystal that really has none."], "caution": "Some of these results are doubtful; see the notes after them.", "values": {"sites": {"Tb": {"Vzz_1e21_V_per_m2": null}, "Cu": {"Vzz_1e21_V_per_m2": -17.9, "asymmetry": 0.18, "Vzz_axis": "at 89° to its shortest bond (to O)", "isotope": "63Cu", "quadrupole_coupling_size_MHz": 95.3, "highest_NQR_line_MHz": 47.9}, "B1": {"Vzz_1e21_V_per_m2": 0.162, "asymmetry": 0.83, "isotope": "11B", "quadrupole_coupling_size_MHz": 0.159, "highest_NQR_line_MHz": 0.088}, "B2": {"Vzz_1e21_V_per_m2": 2.71, "asymmetry": 0.19, "isotope": "11B", "quadrupole_coupling_size_MHz": 2.66, "highest_NQR_line_MHz": 1.34}, "O1": {"Vzz_1e21_V_per_m2": 8.79, "asymmetry": 0.65, "isotope": "17O", "quadrupole_coupling_size_MHz": 5.44, "highest_NQR_line_MHz": 1.53}, "O2": {"Vzz_1e21_V_per_m2": 5.97, "asymmetry": 0.47, "isotope": "17O", "quadrupole_coupling_size_MHz": 3.7, "highest_NQR_line_MHz": 1.07}, "O3": {"Vzz_1e21_V_per_m2": -10.2, "asymmetry": 0.97, "isotope": "17O", "quadrupole_coupling_size_MHz": 6.29, "highest_NQR_line_MHz": 1.67}}}, "structure": {"cell": {"a": 6.253, "b": 8.468, "c": 12.719}, "sites": [["Tb", "4a", 0, 0, 0.25], ["Cu", "4c", 0, 0, 0], ["B", "4b", 0.5, 0, 0.25], ["B", "16k", 0.1163, 0.3105, 0.0979], ["O", "8j", 0.1508, 0.3785, 0], ["O", "16k", 0.0609, 0.1584, 0.1094], ["O", "16k", 0.1485, 0.4059, 0.1856]], "relaxed_in": "r²SCAN+U (U = 3 eV on Cu)", "starting_structure": "a measured one from the Crystallography Open Database"}, "ground_state": {"method": "r²SCAN+U", "program": "our DFT code", "energy_above_hull_meV_per_atom": 27, "magnetic_order_without_4f_moments": "ferromagnetic", "kind_of_order_is_decided_in_this_method": false}, "notes_on_the_results": {"notes": ["In 10²¹ V/m², Vzz comes out as −22.8 (asymmetry 0.29) at Tb. That isn't given as a value, since the 4f electrons are frozen as a round shell, which leaves out their own gradient.", "By Löwdin's projections, Cu's d orbitals hold 9.25 electrons, and dxy + dx²−y² − (dxz + dyz)/2 − dz² is −0.69, with z along the axis of Vzz. These counts move charge from anions to cations, so they compare only between sites with like neighbours, and to about 0.03 electron. A positive imbalance makes Vzz more positive, but uneven p orbitals, which aren't counted, often outweigh it.", "Where the asymmetry is near 1, Vzz's sign and axis say little.", "The remaining notes are on the crystal's structure and ground state.", "The crystal's relaxation began in space group Iba2 with 34 atoms in the primitive cell, and ended within 0.03 Å of the higher symmetry of space group Ibam.", "The magnetic order is undecided, since the lowest states are too close to rank with confidence.", "The electrons with a U may settle in several states, and this is the lowest that a search found in this cell."]}, "run_times": {"this_property": ["Our DFT code, r²SCAN+U single point with electric field gradients (34 atoms, 135 k-points, spin-polarised): 34 s on 16 vCPUs (AMD EPYC).", "Our DFT code, r²SCAN+U single point (34 atoms, 135 k-points, spin-polarised): 45 s on 16 vCPUs (AMD EPYC).", "Together these used 21 vCPU-minutes."]}}